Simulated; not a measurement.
{"formula": "BaY2O4", "space_group": "Pnma", "property": "barrier to an ion's migration", "of": {"ion": "O", "charge": -2, "mechanism": "vacancy", "path": "the easiest"}, "method": {"name": "r²SCAN in a supercell, on paths from nudged elastic bands in the learned potential PET-MAD", "program": "The DFT code, with UPET 0.3.1 and ASE 3.30 for the paths", "known_error": "For doubly charged ions in crystals without moments we have compared only four barriers with measurements, which plain r²SCAN missed by 0.1 to 0.3 eV, three of them too low."}, "notes": ["The barrier is the least energy, above the lowest form of one isolated vacancy, at which the hops that were found join into an endless path. The energy to make the vacancy, its binding to other defects, and zero-point motion are left out.", "The supercell has 84 atoms and repeats every 10.4 Å, with the crystal's lattice held. The vacancy is made by removing O²⁻, against a uniform background charge, so no polaron goes with it.", "The potential's own figures and the neighbours at the saddle come from structures that the learned potential PET-MAD relaxed and DFT didn't. The potential was trained on r²SCAN, and has no notion of charge.", "An element's sites are numbered in the order in which the structure lists them.", "The search follows a limited number of forms and hops, and can miss a lower path.", "Fixed settings of the search for hops, unless a run says otherwise: BFGS relaxes the defect's forms to 0.015 eV/Å or for 150 steps, whichever comes first. Each hop is first relaxed halfway along, in up to 5 of the roomiest ways past the atoms in between. Only hops that may bear on a barrier, and a few more, get a band, by one of those ways. Another way gets one only if its middle lies below that band's top, so a lower way can be missed. A band starts with 5 to 9 images between its ends, and has springs of 1 eV/Å² and the improved tangent. FIRE moves it to 0.3 eV/Å or for 25 steps, and then, with its top image climbing and looser limits for the others, to 0.04 eV/Å or for 80 steps. A band that passes a resting place is split there. A top image that hasn't settled is then moved on its own, by BFGS. A hop is given up if its ends relax to other places, if over 0.12 eV/Å is left on its top image, or if an atom jumps over 2.2 Å between images. In a larger cell BFGS relaxes each form and saddle to 0.01 eV/Å or for 110 steps, with a saddle kept from moving along its unstable mode, or along its band if none is found. It counts as lost there if its fastest atom's distance to one of its 4 nearest neighbours changes by over 0.3 Å. Any band still running 120 minutes into the search is stopped, and so is any relaxation at 180 minutes.", "Fixed settings of the denser bands in PET-MAD: up to 12 hops that still have no saddle, and may decide the easiest path or the barrier that was asked for, get such bands from two starts, and keep the lower. Those have 7 to 35 images between their ends, whatever number the run has set, and springs of 5 eV/Å². FIRE moves them whole for up to 250 steps, and only then do their top images climb, by BFGS. They are given up 220 minutes into the search, and in this potential the search's other two limits on time are 180 minutes longer than usual.", "Fixed settings of DFT's correction of a hop: it takes up to 10 quasi-Newton steps, which start from the potential's force constants and move no atom over 0.2 Å. They end once the next is predicted to change the energy by under 0.02 eV, or 0.06 after the last that is allowed, and that change is added. A saddle whose first forces reach 0.15 eV/Å (rms) is also tested by a step off it, if any step is left.", "The remaining notes are on the crystal's structure and ground state.", "The gap in r²SCAN is typically 20 to 30% too narrow, by our tests."], "caution": "Some of these results are doubtful; see the notes after them.", "structure": {"cell": {"a": 10.412, "b": 3.455, "c": 12.127}, "sites": [["Ba", "4c", 0.2468, 0.25, 0.1491], ["Y", "4c", 0.0735, 0.25, 0.3889], ["Y", "4c", 0.078, 0.25, 0.8911], ["O", "4c", 0.0709, 0.25, 0.5742], ["O", "4c", 0.2906, 0.25, 0.8405], ["O", "4c", 0.384, 0.25, 0.5183], ["O", "4c", 0.4813, 0.25, 0.283]], "relaxed_in": "r²SCAN", "starting_structure": "a calculated one from the Materials Project"}, "values": {"barrier_eV": 0.53, "path_crosses_the_crystal": "along b", "hops_calculated_in_DFT": [{"between": "O1 and O1", "length_Å": 2.9, "saddle_above_the_lowest_form_eV": 0.53}, {"between": "O1 and O4", "length_Å": 3.11, "saddle_above_the_lowest_form_eV": 0.78}], "energy_above_the_lowest_form_eV": {"O1": 0.0, "O3": 0.12, "O4": 0.2, "O2": 0.89}, "neighbours_of_the_moving_ion": {"at_the_limiting_saddle": "2 Y at 2.11 Å and 4 O at 2.84 to 3.13 Å", "nearest_other_atom_there": "Y at 3.00 Å", "nearest_Y_there_had_they_not_moved": "1.77 Å", "nearest_Y_when_it_is_on_its_lattice_site": "3 at 2.25 to 2.33 Å"}, "by_the_learned_potential_alone": {"barrier_without_size_correction_eV": 0.66, "energies_along_the_limiting_hop_without_size_correction_eV": [0.0, 0.16, 0.47, 0.66, 0.49, 0.18, 0.01], "limiting_hop_bows_by_Å": 0.0}}, "ground_state": {"method": "r²SCAN", "program": "dft", "energy_above_hull_meV_per_atom": 0, "magnetic_order": "none"}, "notes_on_the_results": {"notes": ["As the potential relaxes it in this supercell, without DFT, the vacancy is lowest at O1. It is 0.10 eV higher at O3, 0.24 eV higher at O4 and 0.35 eV higher at O2.", "For the saddle, DFT's energy is that of a structure which the potential relaxed and DFT didn't, since DFT's forces on it were already small.", "The barrier isn't corrected for the strain between the defect and its periodic copies, which is often worth 0.1 eV. The potential's correction, from a cell of 168 atoms (14.7 Å), wasn't applied, since the potential misses r²SCAN's energy for a form or saddle here by over 0.2 eV. The potential's own barrier is about the same in both cells, at 0.66 and 0.64 eV.", "On the potential's vacancy and saddle, r²SCAN found forces of 0.09 eV/Å (rms). Relaxing the vacancy in r²SCAN moved atoms by up to 0.06 Å. That took 1 step for the vacancy.", "Of 21 candidate hops, the potential has a finished band for 9. With no correction for the cell's size, it has the limiting hop's top at 0.66 eV. The lowest hops that this calculation left to the potential are one from O3 to O3, of 3.00 Å, with its top at 1.10 eV; one from O3 to O2, of 3.31 Å, at 1.14 eV; one from O1 to O3, of 3.33 Å in the ac plane, at 1.15 eV. Those with no finished band include one from O4 to O2, of 3.39 Å, whose roughly relaxed middle lies at 1.98 eV.", "By the potential alone, on structures that it relaxed and with its size corrections, joining hops into one network in the ab plane takes 0.49 eV more than its own easiest path.", "Joining hops into one network in all three directions takes 1.46 eV, by a calculation that rests partly on structures which only the potential relaxed.", "In the supercell the potential has 0.66 eV for the saddle that limits its own easiest path, and on the same structures, with no atom moved, a second potential, PET-OMat, has 0.84 eV.", "The remaining notes are on the crystal's structure and ground state.", "Learned potentials relaxed some other structures of this formula and put them higher, and DFT didn't calculate them, so one may still be lower."]}, "run_times": {"this_property": ["The learned potential PET-MAD, relaxations and nudged elastic bands for a vacancy's hops, then single points of the smaller cell in PET-OMat (83 atoms, at least 9 paths, minima and saddles relaxed again with 167 atoms): 20 min on 16 vCPUs (Intel Xeon).", "The learned potential PET-MAD, finite-difference Hessian to precondition DFT's steps, 6 runs (83 atoms): 55 to 81 s each on 4 vCPUs, summing to 6.9 min.", "r²SCAN single point, 15 runs (83 atoms, 1 k-point, charged cell): 27 to 44 s each on 4 vCPUs (AMD EPYC), summing to 9.1 min.", "Together these used 6.5 vCPU-hours."]}}